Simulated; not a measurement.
{"subject": "Diffusion of one Ru adatom at an A step (with a square microfacet) of Pt(111)", "series": ["Adatoms at an A step (with a square microfacet) of Pt(111), in which the adatom changes", "Ru adatoms at an A step (with a square microfacet) of metals' close-packed faces, in which the substrate's metal changes"], "substrate": "The cell has Pt₈₀ and one adatom, in 11.08 × 11.42 Å at 90°, and is 24.5 Å high. It was cut from the fcc crystal (a = 3.918 Å in PBEsol), with close-packed rows along x, and its lowest 40 atoms are held. The slab is the vicinal (3 2 2) face, whose straight steps have no kinks and lie only four or five rows apart. The clean slab was relaxed in each semilocal method, also from one random shake, which found nothing lower by over 0.02 eV. No other reconstruction was tried, whatever the real face does.", "method": {"PBEsol": "Plane-wave PAW in the DFT code, with a cutoff of 420 eV (the middle of a smooth one), 3 × 3 k-points centred on Γ, Gaussian smearing of 0.15 eV extrapolated to zero, and a dipole correction. Spin is collinear, with a free moment. Each site and saddle is converged to 0.03 eV/Å on DFT's own forces, and each saddle's DFT curvature along its path is negative or nearly zero, unless a doubt says otherwise. Forces had an SCF tolerance of 1e-6 eV an atom, which is looser than the default. Each energy had the default, and the program's search for lower electronic states. In a magnetic slab that search keeps the order of the slab's moments.", "r²SCAN+rVV10": "Converged in the same way at its own lattice constant (+0.2%), with a cutoff of 570 eV. Its points began at PBEsol's, and it had no search of its own for other sites or paths.", "RPBE": "Converged in the same way at its own lattice constant (+1.9%), with a cutoff of 420 eV. Its points began at PBEsol's, and it had no search of its own for other sites or paths.", "search": "The learned potential PET-MAD-S v1.6.0, corrected to this case's 48 PBEsol points, proposed the structures. From 19 unlike places it found 6 sites and traced 4 paths between sites, and 3 exchanges with one surface atom, of which DFT followed the lowest if it came within about 0.6 eV of the hops. Every energy here is DFT's, but which sites a saddle joins, and the stability of each point in other directions, rest on that corrected potential.", "left_out": "The energies have no zero-point or thermal part, and no spin–orbit coupling. The cell is neutral, and the surface has no defects but those named."}, "known_errors": ["Against 5 measured barriers along steps, r²SCAN+rVV10's median error is 35% (0.27 eV), and against 10 measured Ehrlich–Schwoebel barriers it is 0.15 eV (120% of their mean size), with 0.68 eV the worst. PBEsol's are 39% and 136%, and RPBE's 30% and 98%. Always guessing the median measured value would err by 18% and 0.05 eV (44%), so both miss our marks. It was noticed afterwards that one measured descent probably counts from a trap at the step's brink. Counted so, r²SCAN+rVV10's median error falls to 0.10 eV (85%), which still misses. Real steps have kinks, at which descent can be easier. On flat faces, mostly of metals, r²SCAN+rVV10's barriers have a median error of 26% against 87 measurements, which misses our mark of 20%.", "Against 26 measured adsorption energies of metal atoms, nearly all on metals, r²SCAN+rVV10's median error is 26% (0.53 eV; always guessing the measured median gives 15%), and it binds too strongly in 21. That misses our mark of 10%.", "A harder search from other starts, begun on another potential, was made for 7 random cases of this sort (1 slower one had not ended, and may do worse). It changed none of 27 barriers by over 0.03 eV, and 1 more had a value in only one of the searches. Rearranged structures are only met by chance, and it met one over 0.1 eV below the usual search's lowest in none of those cases.", "In 4 random cases at steps, one more layer with a finer k-mesh and more vacuum changed barriers by a mean of 0.02 eV (4% of their mean size) and at most 0.05 eV, and adsorption energies by a mean of 0.01 eV (1% or less of their mean size) and at most 0.01 eV. It changed one case's Ehrlich–Schwoebel barriers by more, from +0.09 to -0.06 eV by a hop, and from -0.07 to -0.16 by exchange. Wider terraces weren't tried. "], "meanings": "An adsorption energy is from the clean slab and the free atom, and is negative where the atom binds. The terrace's hop runs along the step, between the first and second rows behind the edge's own. A barrier for descending counts from the lowest site at the brink, or from the terrace's if the brink has none. An Ehrlich–Schwoebel barrier is the descent's saddle less that of the terrace's hop. In an exchange the adatom takes the place of an atom of the edge, and pushes it out to the step's foot. Exchange on the terrace and along the foot isn't covered, though on some (100) faces it is the terrace's easier move.", "doubts": ["Some of these results are doubtful; see the notes after them."], "energies_eV": {"barrier for hopping on the terrace": {"r²SCAN+rVV10": 0.212, "RPBE": 0.187}, "barrier for hopping along the step's foot": {"PBEsol": 1.02, "r²SCAN+rVV10": 0.851, "RPBE": 0.852}, "barrier for descending by a hop": {"PBEsol": 0.64, "r²SCAN+rVV10": 0.542, "RPBE": 0.498}, "Ehrlich–Schwoebel barrier, by a hop": {"PBEsol": 0.19}, "barrier for descending by exchange": {"PBEsol": 0.141, "r²SCAN+rVV10": 0.233, "RPBE": 0.152}, "Ehrlich–Schwoebel barrier, by exchange": {"PBEsol": -0.309}, "adsorption energy at the step's foot": {"PBEsol": -6.451, "r²SCAN+rVV10": -5.826, "RPBE": -4.897}, "adsorption energy in the rearranged structure": {"PBEsol": -6.681}}, "agreement_between_methods": ["The barrier for hopping along the step's foot spans 0.169 eV among these 3 methods, or 19% of their mean size.", "The adsorption energy at the step's foot spans 1.554 eV among these 3 methods, or 27% of their mean size.", "Of descent by a hop and descent by exchange, descent by exchange is lower in PBEsol, r²SCAN+rVV10 and RPBE.", "They agree on the sign of each energy that more than one of them gives."], "rates_per_second": {"about": "At 25, 100, 250 and 400 °C, for crossing one copy of that saddle from the site that its barrier counts from, by transition-state theory with no tunnelling or recrossing. Every method takes PBEsol's prefactors, which treat the adatom alone, on a held slab, as a quantum harmonic oscillator. The prefactors haven't been checked against measurements, and an error of 0.1 eV in a barrier changes a rate 49-fold at 25 °C and 5.6-fold at 400 °C.", "hopping on the terrace": {"prefactor": "2.9e12, 2.9e12, 2.9e12, 2.9e12 (from vibrations of 3.6, 3.9 and 5.8 THz at the site, and 4.9 and 5.8 THz across the saddle)", "PBEsol": "1.6e9, 7.2e9, 4.0e10, 1.0e11", "r²SCAN+rVV10": "7.6e8, 4.0e9, 2.6e10, 7.5e10", "RPBE": "2.0e9, 8.7e9, 4.6e10, 1.2e11", "fastest_over_slowest": "2.6, 2.2, 1.7, 1.5"}, "hopping along the step's foot": {"prefactor": "5.7e12, 5.7e12, 5.6e12, 5.6e12 (from vibrations of 4.4, 4.4 and 5.3 THz at the site, and 3.2 and 5.6 THz across the saddle)", "PBEsol": "3.3e-5, 9.5e-2, 8.4e2, 1.3e5", "r²SCAN+rVV10": "2.4e-2, 1.8e1, 3.6e4, 2.4e6", "RPBE": "2.3e-2, 1.8e1, 3.5e4, 2.4e6", "fastest_over_slowest": "7.2e2, 1.9e2, 42, 18"}, "descending by a hop": {"prefactor": "2.8e12, 2.8e12, 2.8e12, 2.8e12 (from vibrations of 3.5, 4.3 and 5.6 THz at the site, and 5.2 and 5.8 THz across the saddle)", "PBEsol": "4.2e1, 6.3e3, 1.9e6, 4.5e7", "r²SCAN+rVV10": "1.9e3, 1.3e5, 1.7e7, 2.4e8", "RPBE": "1.1e4, 5.2e5, 4.4e7, 5.2e8", "fastest_over_slowest": "2.5e2, 83, 23, 12"}, "descending by exchange": {"prefactor": "2.9e12, 2.9e12, 2.9e12, 2.9e12 (assumed to be that for hopping on the terrace, so these rates may be tenfold off or more)", "note": "The barrier is under 3 kT from 400 °C in PBEsol and RPBE. The motion is then no longer by separate hops, and the rate is only a scale.", "PBEsol": "1.2e10, 3.6e10, 1.3e11, 2.6e11", "r²SCAN+rVV10": "3.4e8, 2.1e9, 1.7e10, 5.2e10", "RPBE": "7.9e9, 2.6e10, 1.0e11, 2.1e11", "fastest_over_slowest": "36, 17, 7.7, 4.9"}}, "sites_and_saddles_in_PBEsol": {"terrace site": {"nearest_neighbours_A": "3 Pt at 2.44", "distance_beyond_the_edge's_row_A": -3.87, "height_over_the_edge's_row_A": 1.92, "most_displaced_atom_of_the_slab": "Pt, by 0.22 Å", "adatom's_Bader_charge_e": 0.44, "adatom's_Hirshfeld_moment_muB": 2.21, "cell's_moment_muB": 3.37, "change_in_the_work_function_eV": -0.58, "atoms_around_the_adatom_A": "Ru 0.00 0.00 0.00; Pt -1.53 0.42 -1.84; Pt 1.53 0.42 -1.84; Pt 0.00 -2.06 -1.31; Pt 0.00 2.64 -2.30; Pt -2.78 -1.94 -1.43; Pt 2.78 -1.94 -1.43"}, "saddle on the terrace": {"nearest_neighbours_A": "1 Pt at 2.38, 1 Pt at 2.39, 1 Pt at 2.77, 1 Pt at 2.80", "distance_beyond_the_edge's_row_A": -3.38, "height_over_the_edge's_row_A": 1.85, "most_displaced_atom_of_the_slab": "Pt, by 0.37 Å", "adatom's_Bader_charge_e": 0.44, "adatom's_Hirshfeld_moment_muB": 2.22, "cell's_moment_muB": 3.19, "change_in_the_work_function_eV": -0.56, "adatom's_rough_share_of_the_motion_along_the_path": 0.92, "atoms_around_the_adatom_A": "Ru 0.00 0.00 0.00; Pt -0.85 -1.71 -1.43; Pt 0.86 1.02 -1.99; Pt 2.03 -1.35 -1.32; Pt -2.00 0.80 -1.79; Pt -0.66 3.16 -2.36; Pt 0.75 -3.78 -1.14; Pt 0.70 -1.22 -3.77; Pt -3.52 -1.48 -1.46; Pt 3.54 0.89 -1.92"}, "site at the brink": {"energy_over_the_terrace_site_eV": -0.257, "nearest_neighbours_A": "2 Pt at 2.41, 1 Pt at 2.46", "distance_beyond_the_edge's_row_A": -0.44, "height_over_the_edge's_row_A": 1.75, "most_displaced_atom_of_the_slab": "Pt, by 0.28 Å", "adatom's_Bader_charge_e": 0.37, "adatom's_Hirshfeld_moment_muB": 1.93, "cell's_moment_muB": 2.73, "change_in_the_work_function_eV": -0.57, "atoms_around_the_adatom_A": "Ru 0.00 0.00 0.00; Pt -1.59 -0.94 -1.55; Pt 1.59 -0.94 -1.55; Pt 0.00 1.55 -1.92; Pt -2.78 1.47 -1.95; Pt 2.78 1.47 -1.95; Pt 0.00 -0.74 -3.77"}, "saddle of the descent by a hop": {"energy_over_the_terrace_site_eV": 0.384, "nearest_neighbours_A": "2 Pt at 2.36", "distance_beyond_the_edge's_row_A": 0.96, "height_over_the_edge's_row_A": 1.58, "most_displaced_atom_of_the_slab": "Pt, by 0.26 Å", "adatom's_Bader_charge_e": 0.41, "adatom's_Hirshfeld_moment_muB": 2.5, "cell's_moment_muB": 3.53, "change_in_the_work_function_eV": -0.64, "adatom's_rough_share_of_the_motion_along_the_path": 0.95, "atoms_around_the_adatom_A": "Ru 0.00 0.00 0.00; Pt 1.61 0.52 -1.65; Pt -1.61 0.52 -1.65; Pt 0.00 2.79 -2.05; Pt 1.39 -1.68 -3.27; Pt -1.39 -1.68 -3.27; Pt 0.00 0.64 -3.89"}, "saddle of the descent by exchange": {"energy_over_the_terrace_site_eV": -0.116, "nearest_neighbours_A": "1 Pt at 2.33, 1 Pt at 2.41, 1 Pt at 2.48", "distance_beyond_the_edge's_row_A": -0.44, "height_over_the_edge's_row_A": 1.44, "most_displaced_atom_of_the_slab": "Pt, by 0.95 Å, with its neighbours 1 Ru at 2.33, 1 Pt at 2.51, 1 Pt at 2.54, 1 Pt at 2.64 Å", "adatom's_Bader_charge_e": 0.38, "adatom's_Hirshfeld_moment_muB": 1.53, "cell's_moment_muB": 2.01, "change_in_the_work_function_eV": -0.41, "adatom's_rough_share_of_the_motion_along_the_path": 0.36, "atoms_around_the_adatom_A": "Ru 0.00 0.00 0.00; Pt -1.41 -1.44 -1.16; Pt 0.61 1.64 -1.67; Pt 2.01 -0.73 -1.25; Pt -2.17 1.43 -1.60; Pt 0.50 -0.70 -3.45; Pt 3.35 1.59 -1.66; Pt -3.83 -0.77 -1.26"}, "site at the step's foot": {"nearest_neighbours_A": "2 Pt at 2.51, 2 Pt at 2.58, 1 Pt at 2.68", "distance_beyond_the_edge's_row_A": 2.3, "height_over_the_edge's_row_A": -0.1, "most_displaced_atom_of_the_slab": "Pt, by 0.17 Å", "adatom's_Bader_charge_e": 0.45, "adatom's_Hirshfeld_moment_muB": 1.8, "cell's_moment_muB": 2.78, "change_in_the_work_function_eV": -0.24, "atoms_around_the_adatom_A": "Ru 0.00 0.00 0.00; Pt -1.49 -0.04 -2.02; Pt 1.49 -0.04 -2.02; Pt -1.39 2.15 -0.31; Pt 1.39 2.15 -0.31; Pt 0.00 -2.28 -1.40; Pt 0.00 2.34 -2.63; Pt -2.80 -2.36 -1.55; Pt 2.80 -2.36 -1.55"}, "saddle along the step's foot": {"energy_over_the_terrace_site_eV": -0.332, "nearest_neighbours_A": "1 Pt at 2.41, 1 Pt at 2.62, 2 Pt at 2.65", "distance_beyond_the_edge's_row_A": 2.92, "height_over_the_edge's_row_A": -0.14, "most_displaced_atom_of_the_slab": "Pt, by 0.35 Å", "adatom's_Bader_charge_e": 0.49, "adatom's_Hirshfeld_moment_muB": 2.29, "cell's_moment_muB": 3.36, "change_in_the_work_function_eV": -0.29, "adatom's_rough_share_of_the_motion_along_the_path": 0.8, "atoms_around_the_adatom_A": "Ru 0.00 0.00 0.00; Pt 0.00 0.59 -2.34; Pt 0.00 2.59 -0.38; Pt -1.38 -1.72 -1.47; Pt 1.39 -1.72 -1.47; Pt -2.79 0.56 -1.98; Pt 2.80 0.56 -1.98; Pt -2.78 2.78 -0.42; Pt 2.78 2.78 -0.42"}, "rearranged structure": {"energy_over_the_terrace_site_eV": -1.581, "nearest_neighbours_A": "1 Pt at 2.57, 1 Pt at 2.58, 1 Pt at 2.60, 2 Pt at 2.66, 1 Pt at 2.73, 1 Pt at 2.74, 1 Pt at 2.76", "distance_beyond_the_edge's_row_A": 0.07, "height_over_the_edge's_row_A": -0.09, "most_displaced_atom_of_the_slab": "Pt, by 2.65 Å, with its neighbours 1 Pt at 2.57, 1 Ru at 2.57, 1 Pt at 2.61, 1 Pt at 2.65, 1 Pt at 2.77 Å", "adatom's_Bader_charge_e": 0.43, "adatom's_Hirshfeld_moment_muB": 0.0, "change_in_the_work_function_eV": -0.13, "atoms_around_the_adatom_A": "Ru 0.00 0.00 0.00; Pt 1.30 -2.17 0.51; Pt 1.36 0.15 -2.19; Pt -1.42 0.16 -2.18; Pt -1.36 2.27 -0.23; Pt 1.32 2.30 -0.25; Pt -0.16 -2.19 -1.62; Pt 2.73 0.02 0.13; Pt -2.76 0.02 0.08; Pt -0.03 2.56 -2.63; Pt -2.86 -2.22 -1.46; Pt 2.83 -2.22 -1.61"}}, "clean_surface": {"work_function_eV": {"PBEsol": 5.7, "r²SCAN+rVV10": 5.69, "RPBE": 5.43}, "largest_Hirshfeld_moment_of_an_atom_muB": {"PBEsol": 0.0, "r²SCAN+rVV10": 0.25, "RPBE": 0.0}}, "free_atom": {"moment_muB": {"PBEsol": 4.0, "r²SCAN+rVV10": 4.0, "RPBE": 4.0}}, "notes_on_the_results": {"doubts": ["The search met a structure in which the atom has gone beneath the surface, or displaced or reacted with its atoms, and which is 0.23 eV lower in PBEsol. So any barriers are those of a metastable adatom. In PBEsol that structure is the exchange's end.", "The clean slab is magnetic in r²SCAN+rVV10 (up to 0.25 μB on an atom), but not in PBEsol and RPBE. That magnetism may be an error of the functional, which its values then carry."]}, "run_times": ["r²SCAN+rVV10 relaxation of a bulk metal in the DFT code (1 atoms): 10 s on 8 vCPUs (AMD EPYC).", "r²SCAN+rVV10 relaxation of a clean slab (80 atoms): 2,640 s on 16 vCPUs (AMD EPYC).", "PBEsol relaxation of a bulk metal in the DFT code (1 atoms): 7 s on 8 vCPUs (AMD EPYC).", "PBEsol relaxation of a clean slab, 2 runs (80 atoms): 131 to 319 s each on 16 vCPUs (AMD EPYC).", "search for sites and paths on the learned potential PET-MAD-S v1.6.0 (81 atoms): 926 s on 8 vCPUs (AMD EPYC).", "PBEsol single points that steer the search in the DFT code, 10 runs (81 atoms): 208 to 709 s each on 16 vCPUs (AMD EPYC, Intel Xeon, Intel Xeon 6975P-C).", "search for sites and paths on the learned potential PET-MAD-S v1.6.0, corrected to the DFT points so far, 4 runs (81 atoms): 332 to 732 s each on 8 vCPUs (AMD EPYC).", "PBEsol points that settle a minimum, and its search for lower states, in the DFT code, 6 runs (81 atoms): 537 to 1,375 s each on 16 vCPUs (AMD EPYC, AMD EPYC 9755, Intel Xeon).", "PBEsol points that settle a saddle, and its search for lower states, in the DFT code, 4 runs (81 atoms): 567 to 933 s each on 16 vCPUs (AMD EPYC, Intel Xeon, Intel Xeon 6975P-C).", "PBEsol single point of a clean slab, with the search for lower states, in the DFT code (80 atoms): 296 s on 16 vCPUs (AMD EPYC).", "PBEsol states of a free atom in the DFT code (1 atoms): 14 s on 8 vCPUs (AMD EPYC).", "PBEsol single points for the adatom's vibrations in the DFT code, 6 runs (81 atoms): 656 to 1,918 s each on 16 vCPUs (AMD EPYC, Intel Xeon, Intel Xeon 6975P-C).", "r²SCAN+rVV10 single point of a clean slab, with the search for lower states, in the DFT code (80 atoms): 978 s on 16 vCPUs (AMD EPYC).", "r²SCAN+rVV10 states of a free atom in the DFT code (1 atoms): 60 s on 8 vCPUs (AMD EPYC).", "r²SCAN+rVV10 points that settle a minimum, and its search for lower states, in the DFT code, 3 runs (81 atoms): 2,588 to 3,820 s each on 16 vCPUs (Intel Xeon, Intel Xeon 6975P-C).", "r²SCAN+rVV10 points that settle a saddle, and its search for lower states, in the DFT code, 4 runs (81 atoms): 2,583 to 7,221 s each on 16 vCPUs (AMD EPYC, Intel Xeon).", "RPBE relaxation of a bulk metal in the DFT code (1 atoms): 8 s on 8 vCPUs (AMD EPYC).", "RPBE relaxation of a clean slab, 2 runs (80 atoms): 104 to 449 s each on 16 vCPUs (AMD EPYC).", "RPBE single point of a clean slab, with the search for lower states, in the DFT code (80 atoms): 444 s on 16 vCPUs (AMD EPYC).", "RPBE states of a free atom in the DFT code (1 atoms): 16 s on 8 vCPUs (AMD EPYC).", "RPBE points that settle a minimum, and its search for lower states, in the DFT code, 3 runs (81 atoms): 351 to 1,038 s each on 16 vCPUs (AMD EPYC, Intel Xeon).", "RPBE points that settle a saddle, and its search for lower states, in the DFT code, 4 runs (81 atoms): 640 to 1,659 s each on 16 vCPUs (AMD EPYC, AMD EPYC 9755, Intel Xeon, Intel Xeon 6975P-C)."]}